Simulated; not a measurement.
{"material": "amorphous Y₁O₁.₀₉N₀.₂₇ on 4H-SiC", "family": "amorphous insulators on GaN and silicon carbide", "design": {"channel": "4H-SiC", "host": "Y", "guest": null, "share": 0.3, "nitrogen": 0.2}, "what": "one periodic stack of amorphous Y₁O₁.₀₉N₀.₂₇ and 4H-SiC(0001), with two interfaces", "formula": "Y39C120H24N13O51Si120", "method": "Quenched from the melt with the learned potential PET-MAD, and partly relaxed in r²SCAN with the channel's inner planes held. The barriers use this stack's line-up, HSE06 edges for the channel, and dielectric-dependent PBE0 edges for the vibrating glass. The channel is two mirrored halves, whose backs are capped with hydrogen and face each other across a gap.", "check_against_measurements": {"summary": "Barriers for holes were compared with 18 photoemission values from three groups, mostly of simple oxides on GaN. A change of insulator within one group's values was 0.63 eV off, against 1.03 eV for predicting no change, but among the metal oxides alone it was hardly better than predicting no change. Barriers for electrons failed the same check (1.6 eV off, no better than no change), and oxynitrides, the interface's own dipole and the other properties are unchecked.", "properties": {"barrier for holes": {"bar": "missed, with an error in a change of 0.63 eV, where 0.5 was allowed and predicting no change gives 1.03", "least_change_taken_as_resolved": "0.65 eV"}}, "failed": {"barrier for electrons": "an error in a change of 1.63 eV, against a bar of 0.50 and 1.60 for predicting no change"}}, "known_limit": "Against 12 measured cases on GaN and SiC, ten of this method's conduction edges were within about 0.8 eV, as often high as low. MgO's was about 3 eV too low, and that of an oxide of Al and Ti 1.5 eV too high. So a change in the barrier for electrons between insulators was no better than predicting none.", "caveats": ["By our own rule, a cell is partly crystallised if its cations' strongest Bragg peak is over half a perfect crystal's. Glassy ones have 0.15 to 0.4 of it, and some lie between.", "The hybrid's gaps of these glasses can miss those of real films by about 2 eV either way. Silica's is 9.9 eV against a measured 8.9 (Afanas'ev and Stesmans, 2000), and MgO's barriers on GaN are 2.3 eV for holes and 0.1 for electrons, against a measured 1.2 and 2.8 (Supardan and colleagues, 2019)."], "quench_ps": 13.8, "partly_crystallised": false, "strongest_bragg_peak_of_the_cations": 0.317, "barriers_ev": {"electrons": 0.598, "holes": 0.065}, "r2scan_gap_at_one_k_point_ev": 0.473, "largest_force_left_ev_angstrom": 0.027, "structure_from_learned_potential": {"lattice_angstrom": [[9.228, 5.328, 0.0], [-9.228, 5.328, 0.0], [0.0, 0.0, 47.114]], "sites_fractional": [["Si", 0.0029, 0.5032, 0.5815], ["Si", 0.1683, 0.8456, 0.5808], ["Si", 0.9914, 0.9994, 0.5817], ["Si", 0.1712, 0.3349, 0.5811], ["Si", 0.3267, 0.6663, 0.5817], ["Si", 0.3328, 0.1688, 0.5813], ["Si", 0.5073, 0.5115, 0.5838], ["Si", 0.6676, 0.8356, 0.5811], ["Si", 0.5036, 0.9946, 0.5815], ["Si", 0.6544, 0.3255, 0.5811], ["Si", 0.8381, 0.6635, 0.582], ["Si", 0.838, 0.1828, 0.5853], ["C", 0.1644, 0.6733, 0.5684], ["C", 0.3393, 0.0049, 0.5685], ["C", 0.1635, 0.164, 0.5687], ["C", 0.3358, 0.5036, 0.569], ["C", 0.4976, 0.8281, 0.568], ["C", 0.4963, 0.3383, 0.5685], ["C", 0.6738, 0.6711, 0.5687], ["C", 0.831, 0.0082, 0.5693], ["C", 0.6668, 0.1661, 0.5689], ["C", 0.83, 0.4938, 0.5691], ["C", 0.9978, 0.8356, 0.5684], ["C", 0.0053, 0.3384, 0.5689], ["Si", 0.1662, 0.6678, 0.5282], ["Si", 0.3348, 0.001, 0.5282], ["Si", 0.1659, 0.166, 0.5283], ["Si", 0.3341, 0.5008, 0.5286], ["Si", 0.4995, 0.8321, 0.528], ["Si", 0.4992, 0.3345, 0.5284], ["Si", 0.6679, 0.6672, 0.5285], ["Si", 0.8329, 0.0021, 0.5288], ["Si", 0.6671, 0.1663, 0.5286], ["Si", 0.8325, 0.4986, 0.5284], ["Si", 0.9991, 0.8336, 0.5281], ["Si", 0.0004, 0.3337, 0.5285], ["C", 0.1667, 0.5, 0.515], ["C", 0.3333, 0.8333, 0.515], ["C", 0.1667, 1.0, 0.515], ["C", 0.3333, 0.3333, 0.515], ["C", 0.5, 0.6667, 0.515], ["C", 0.5, 0.1667, 0.515], ["C", 0.6667, 0.5, 0.515], ["C", 0.8333, 0.8333, 0.515], ["C", 0.6667, 1.0, 0.515], ["C", 0.8333, 0.3333, 0.515], ["C", 0.0, 0.6667, 0.515], ["C", 0.0, 0.1667, 0.515], ["Si", 0.1667, 0.5, 0.4748], ["Si", 0.3333, 0.8333, 0.4748], ["Si", 0.1667, 1.0, 0.4748], ["Si", 0.3333, 0.3333, 0.4748], ["Si", 0.5, 0.6667, 0.4748], ["Si", 0.5, 0.1667, 0.4748], ["Si", 0.6667, 0.5, 0.4748], ["Si", 0.8333, 0.8333, 0.4748], ["Si", 0.6667, 1.0, 0.4748], ["Si", 0.8333, 0.3333, 0.4748], ["Si", 0.0, 0.6667, 0.4748], ["Si", 0.0, 0.1667, 0.4748], ["C", 0.1667, 0.6667, 0.4614], ["C", 0.3333, 0.0, 0.4614], ["C", 0.1667, 0.1667, 0.4614], ["C", 0.3333, 0.5, 0.4614], ["C", 0.5, 0.8333, 0.4614], ["C", 0.5, 0.3333, 0.4614], ["C", 0.6667, 0.6667, 0.4614], ["C", 0.8333, 0.0, 0.4614], ["C", 0.6667, 0.1667, 0.4614], ["C", 0.8333, 0.5, 0.4614], ["C", 0.0, 0.8333, 0.4614], ["C", 0.0, 0.3333, 0.4614], ["Si", 0.1667, 0.6667, 0.4213], ["Si", 0.3333, 0.0, 0.4213], ["Si", 0.1667, 0.1667, 0.4213], ["Si", 0.3333, 0.5, 0.4213], ["Si", 0.5, 0.8333, 0.4213], ["Si", 0.5, 0.3333, 0.4213], ["Si", 0.6667, 0.6667, 0.4213], ["Si", 0.8333, 0.0, 0.4213], ["Si", 0.6667, 0.1667, 0.4213], ["Si", 0.8333, 0.5, 0.4213], ["Si", 0.0, 0.8333, 0.4213], ["Si", 0.0, 0.3333, 0.4213], ["C", 1.0, 0.5, 0.4081], ["C", 0.1667, 0.8333, 0.4081], ["C", 0.0, 0.0, 0.4081], ["C", 0.1667, 0.3333, 0.4081], ["C", 0.3333, 0.6667, 0.4081], ["C", 0.3333, 0.1667, 0.4081], ["C", 0.5, 0.5, 0.4081], ["C", 0.6667, 0.8333, 0.4081], ["C", 0.5, 1.0, 0.4081], ["C", 0.6667, 0.3333, 0.4081], ["C", 0.8333, 0.6667, 0.4081], ["C", 0.8333, 0.1667, 0.4081], ["Si", 1.0, 0.5, 0.3679], ["Si", 0.1667, 0.8333, 0.3679], ["Si", 0.0, 0.0, 0.3679], ["Si", 0.1667, 0.3333, 0.3679], ["Si", 0.3333, 0.6667, 0.3679], ["Si", 0.3333, 0.1667, 0.3679], ["Si", 0.5, 0.5, 0.3679], ["Si", 0.6667, 0.8333, 0.3679], ["Si", 0.5, 1.0, 0.3679], ["Si", 0.6667, 0.3333, 0.3679], ["Si", 0.8333, 0.6667, 0.3679], ["Si", 0.8333, 0.1667, 0.3679], ["C", 0.1667, 0.6667, 0.3545], ["C", 0.3333, 0.0, 0.3545], ["C", 0.1667, 0.1667, 0.3545], ["C", 0.3333, 0.5, 0.3545], ["C", 0.5, 0.8333, 0.3545], ["C", 0.5, 0.3333, 0.3545], ["C", 0.6667, 0.6667, 0.3545], ["C", 0.8333, 0.0, 0.3545], ["C", 0.6667, 0.1667, 0.3545], ["C", 0.8333, 0.5, 0.3545], ["C", 0.0, 0.8333, 0.3545], ["C", 0.0, 0.3333, 0.3545], ["H", 0.1667, 0.6667, 0.3318], ["H", 0.3333, 0.0, 0.3318], ["H", 0.1667, 0.1667, 0.3318], ["H", 0.3333, 0.5, 0.3318], ["H", 0.5, 0.8333, 0.3318], ["H", 0.5, 0.3333, 0.3318], ["H", 0.6667, 0.6667, 0.3318], ["H", 0.8333, 0.0, 0.3318], ["H", 0.6667, 0.1667, 0.3318], ["H", 0.8333, 0.5, 0.3318], ["H", 0.0, 0.8333, 0.3318], ["H", 0.0, 0.3333, 0.3318], ["Si", 0.0035, 0.5046, 0.9991], ["Si", 0.1753, 0.8399, 0.9995], ["Si", 0.9966, 0.9986, 0.0068], ["Si", 0.1631, 0.3377, 0.002], ["Si", 0.3352, 0.6713, 0.0034], ["Si", 0.327, 0.165, 0.999], ["Si", 0.5004, 0.5034, 0.9996], ["Si", 0.6697, 0.8343, 0.9956], ["Si", 0.5036, 0.004, 0.9976], ["Si", 0.6602, 0.332, 0.0001], ["Si", 0.8327, 0.6617, 0.996], ["Si", 0.8357, 0.1747, 0.9995], ["C", 0.1676, 0.6704, 0.014], ["C", 0.3379, 0.0058, 0.0131], ["C", 0.1639, 0.1681, 0.0139], ["C", 0.3339, 0.502, 0.0139], ["C", 0.5046, 0.8374, 0.0124], ["C", 0.4939, 0.3336, 0.0131], ["C", 0.6688, 0.6684, 0.0118], ["C", 0.8313, 0.0029, 0.0128], ["C", 0.6671, 0.1685, 0.0132], ["C", 0.8326, 0.4988, 0.0126], ["C", 0.0009, 0.8324, 0.0123], ["C", 0.9992, 0.3375, 0.0144], ["Si", 0.1669, 0.6673, 0.0538], ["Si", 0.3351, 0.0015, 0.053], ["Si", 0.1667, 0.1671, 0.0543], ["Si", 0.334, 0.5009, 0.054], ["Si", 0.5011, 0.8342, 0.0528], ["Si", 0.4992, 0.3334, 0.0532], ["Si", 0.6672, 0.6669, 0.0522], ["Si", 0.8319, 0.0002, 0.0536], ["Si", 0.6667, 0.1672, 0.053], ["Si", 0.8329, 0.4996, 0.0527], ["Si", 0.9996, 0.8319, 0.0534], ["Si", 0.999, 0.3342, 0.0538], ["C", 0.1667, 0.5, 0.0667], ["C", 0.3333, 0.8333, 0.0667], ["C", 0.1667, 1.0, 0.0667], ["C", 0.3333, 0.3333, 0.0667], ["C", 0.5, 0.6667, 0.0667], ["C", 0.5, 0.1667, 0.0667], ["C", 0.6667, 0.5, 0.0667], ["C", 0.8333, 0.8333, 0.0667], ["C", 0.6667, 1.0, 0.0667], ["C", 0.8333, 0.3333, 0.0667], ["C", 0.0, 0.6667, 0.0667], ["C", 0.0, 0.1667, 0.0667], ["Si", 0.1667, 0.5, 0.1069], ["Si", 0.3333, 0.8333, 0.1069], ["Si", 0.1667, 1.0, 0.1069], ["Si", 0.3333, 0.3333, 0.1069], ["Si", 0.5, 0.6667, 0.1069], ["Si", 0.5, 0.1667, 0.1069], ["Si", 0.6667, 0.5, 0.1069], ["Si", 0.8333, 0.8333, 0.1069], ["Si", 0.6667, 1.0, 0.1069], ["Si", 0.8333, 0.3333, 0.1069], ["Si", 0.0, 0.6667, 0.1069], ["Si", 0.0, 0.1667, 0.1069], ["C", 0.1667, 0.6667, 0.1203], ["C", 0.3333, 0.0, 0.1203], ["C", 0.1667, 0.1667, 0.1203], ["C", 0.3333, 0.5, 0.1203], ["C", 0.5, 0.8333, 0.1203], ["C", 0.5, 0.3333, 0.1203], ["C", 0.6667, 0.6667, 0.1203], ["C", 0.8333, 0.0, 0.1203], ["C", 0.6667, 0.1667, 0.1203], ["C", 0.8333, 0.5, 0.1203], ["C", 0.0, 0.8333, 0.1203], ["C", 0.0, 0.3333, 0.1203], ["Si", 0.1667, 0.6667, 0.1603], ["Si", 0.3333, 0.0, 0.1603], ["Si", 0.1667, 0.1667, 0.1603], ["Si", 0.3333, 0.5, 0.1603], ["Si", 0.5, 0.8333, 0.1603], ["Si", 0.5, 0.3333, 0.1603], ["Si", 0.6667, 0.6667, 0.1603], ["Si", 0.8333, 0.0, 0.1603], ["Si", 0.6667, 0.1667, 0.1603], ["Si", 0.8333, 0.5, 0.1603], ["Si", 0.0, 0.8333, 0.1603], ["Si", 0.0, 0.3333, 0.1603], ["C", 1.0, 0.5, 0.1736], ["C", 0.1667, 0.8333, 0.1736], ["C", 0.0, 0.0, 0.1736], ["C", 0.1667, 0.3333, 0.1736], ["C", 0.3333, 0.6667, 0.1736], ["C", 0.3333, 0.1667, 0.1736], ["C", 0.5, 0.5, 0.1736], ["C", 0.6667, 0.8333, 0.1736], ["C", 0.5, 1.0, 0.1736], ["C", 0.6667, 0.3333, 0.1736], ["C", 0.8333, 0.6667, 0.1736], ["C", 0.8333, 0.1667, 0.1736], ["Si", 1.0, 0.5, 0.2138], ["Si", 0.1667, 0.8333, 0.2138], ["Si", 0.0, 0.0, 0.2138], ["Si", 0.1667, 0.3333, 0.2138], ["Si", 0.3333, 0.6667, 0.2138], ["Si", 0.3333, 0.1667, 0.2138], ["Si", 0.5, 0.5, 0.2138], ["Si", 0.6667, 0.8333, 0.2138], ["Si", 0.5, 1.0, 0.2138], ["Si", 0.6667, 0.3333, 0.2138], ["Si", 0.8333, 0.6667, 0.2138], ["Si", 0.8333, 0.1667, 0.2138], ["C", 0.1667, 0.6667, 0.2272], ["C", 0.3333, 0.0, 0.2272], ["C", 0.1667, 0.1667, 0.2272], ["C", 0.3333, 0.5, 0.2272], ["C", 0.5, 0.8333, 0.2272], ["C", 0.5, 0.3333, 0.2272], ["C", 0.6667, 0.6667, 0.2272], ["C", 0.8333, 0.0, 0.2272], ["C", 0.6667, 0.1667, 0.2272], ["C", 0.8333, 0.5, 0.2272], ["C", 0.0, 0.8333, 0.2272], ["C", 0.0, 0.3333, 0.2272], ["H", 0.1667, 0.6667, 0.2499], ["H", 0.3333, 0.0, 0.2499], ["H", 0.1667, 0.1667, 0.2499], ["H", 0.3333, 0.5, 0.2499], ["H", 0.5, 0.8333, 0.2499], ["H", 0.5, 0.3333, 0.2499], ["H", 0.6667, 0.6667, 0.2499], ["H", 0.8333, 0.0, 0.2499], ["H", 0.6667, 0.1667, 0.2499], ["H", 0.8333, 0.5, 0.2499], ["H", 0.0, 0.8333, 0.2499], ["H", 0.0, 0.3333, 0.2499], ["O", 0.831, 0.7801, 0.8436], ["Y", 0.8173, 0.0274, 0.6444], ["N", 0.8165, 0.393, 0.8493], ["N", 0.9184, 0.8128, 0.9045], ["N", 0.5269, 0.5355, 0.6201], ["O", 0.2649, 0.9801, 0.7885], ["Y", 0.6786, 0.8286, 0.8233], ["Y", 0.0725, 0.3761, 0.6486], ["N", 0.8533, 0.2185, 0.622], ["O", 0.6591, 0.4603, 0.9099], ["O", 0.6724, 0.8306, 0.6704], ["O", 0.1656, 0.0642, 0.7302], ["N", 0.3497, 0.1781, 0.6734], ["N", 0.6114, 0.6567, 0.7836], ["O", 0.3221, 0.522, 0.6709], ["Y", 0.6992, 0.5045, 0.7763], ["O", 0.5091, 0.9717, 0.616], ["Y", 0.0149, 0.838, 0.8071], ["N", 0.2711, 0.3392, 0.9165], ["Y", 0.5374, 0.3243, 0.7018], ["O", 0.4861, 0.5022, 0.9644], ["Y", 0.3497, 0.1849, 0.761], ["O", 0.8846, 0.9521, 0.7897], ["O", 0.9709, 0.9911, 0.6172], ["O", 0.4382, 0.3314, 0.8587], ["O", 0.82, 0.0654, 0.7282], ["Y", 0.6137, 0.2887, 0.8736], ["Y", 0.2649, 0.951, 0.7067], ["N", 0.1286, 0.3882, 0.8462], ["O", 0.4785, 0.6387, 0.9086], ["O", 0.6347, 0.3224, 0.966], ["Y", 0.0478, 0.1668, 0.7174], ["Y", 0.7039, 0.1806, 0.721], ["O", 0.2975, 0.1618, 0.9649], ["N", 0.933, 0.6116, 0.7857], ["Y", 0.0274, 0.1856, 0.8119], ["Y", 0.8851, 0.6325, 0.8703], ["Y", 0.138, 0.0279, 0.6477], ["O", 0.7175, 0.2191, 0.9077], ["O", 0.9225, 0.1139, 0.9074], ["O", 0.0131, 0.5113, 0.6169], ["Y", 0.4681, 0.7609, 0.6482], ["Y", 0.946, 0.978, 0.8708], ["O", 0.7204, 0.5242, 0.6757], ["Y", 0.7187, 0.6817, 0.6452], ["Y", 0.1446, 0.716, 0.6443], ["O", 0.1131, 0.0513, 0.8373], ["Y", 0.3759, 0.5275, 0.8], ["O", 0.5148, 0.1157, 0.843], ["O", 0.0638, 0.7233, 0.8418], ["N", 0.4742, 0.1114, 0.7297], ["O", 0.3533, 0.8713, 0.6668], ["Y", 0.3187, 0.539, 0.9404], ["O", 0.9829, 0.5589, 0.9059], ["O", 0.0001, 0.5174, 0.6718], ["Y", 0.3557, 0.5476, 0.719], ["O", 0.3266, 0.1664, 0.6166], ["Y", 0.9222, 0.2765, 0.8742], ["O", 0.8563, 0.6489, 0.617], ["O", 0.8455, 0.1875, 0.965], ["Y", 0.025, 0.502, 0.7582], ["Y", 0.3486, 0.1601, 0.8267], ["O", 0.5884, 0.9492, 0.7886], ["O", 0.6694, 0.838, 0.6163], ["N", 0.8269, 0.0813, 0.8434], ["O", 0.0199, 0.5136, 0.965], ["Y", 0.0394, 0.7448, 0.9336], ["O", 0.2338, 0.6183, 0.7855], ["Y", 0.3652, 0.3649, 0.6441], ["O", 0.6211, 0.2987, 0.6157], ["O", 0.2716, 0.2839, 0.7948], ["O", 0.1612, 0.3446, 0.9679], ["O", 0.4628, 0.763, 0.7378], ["O", 0.9298, 0.3189, 0.7905], ["Y", 0.7999, 0.4116, 0.6429], ["O", 0.1331, 0.3934, 0.7295], ["Y", 0.4801, 0.1061, 0.6458], ["Y", 0.4623, 0.326, 0.936], ["O", 0.6702, 0.2251, 0.6755], ["O", 0.1852, 0.3329, 0.6163], ["O", 0.446, 0.4075, 0.732], ["O", 0.5541, 0.28, 0.7911], ["O", 0.0563, 0.8283, 0.674], ["Y", 0.3523, 0.4691, 0.8713], ["O", 0.8007, 0.4226, 0.7308], ["O", 0.194, 0.8481, 0.9661], ["O", 0.4688, 0.6419, 0.8382], ["N", 0.6847, 0.8471, 0.9604], ["Y", 0.0378, 0.5252, 0.8232], ["O", 0.169, 0.876, 0.6155], ["N", 0.8405, 0.6505, 0.9607], ["O", 0.5183, 0.0081, 0.9638], ["Y", 0.9359, 0.6234, 0.7032], ["Y", 0.692, 0.8659, 0.7581], ["Y", 0.6903, 0.0321, 0.9352], ["O", 0.0285, 0.162, 0.6692], ["Y", 0.8223, 0.4108, 0.9367], ["O", 0.3019, 0.6631, 0.6166], ["Y", 0.3634, 0.8478, 0.77], ["Y", 0.6947, 0.1812, 0.8136], ["O", 0.1377, 0.7247, 0.728], ["Y", 0.7022, 0.693, 0.9291], ["Y", 0.0916, 0.1672, 0.9387]]}, "structure_after_r2scan": {"lattice_angstrom": [[9.228, 5.328, 0.0], [-9.228, 5.328, 0.0], [0.0, 0.0, 47.114]], "sites_fractional": [["Si", 0.0025, 0.5005, 0.5815], ["Si", 0.1681, 0.8424, 0.5809], ["Si", 0.9928, 0.9977, 0.5816], ["Si", 0.1711, 0.3333, 0.5811], ["Si", 0.327, 0.6644, 0.5815], ["Si", 0.3318, 0.1658, 0.5812], ["Si", 0.5067, 0.5086, 0.5837], ["Si", 0.6675, 0.833, 0.581], ["Si", 0.5034, 0.9925, 0.5813], ["Si", 0.6542, 0.3234, 0.5811], ["Si", 0.8384, 0.6621, 0.5819], ["Si", 0.8375, 0.1794, 0.5852], ["C", 0.1642, 0.671, 0.5684], ["C", 0.3386, 0.0023, 0.5683], ["C", 0.1636, 0.1629, 0.5685], ["C", 0.3355, 0.5018, 0.5688], ["C", 0.498, 0.8264, 0.5677], ["C", 0.496, 0.3357, 0.5685], ["C", 0.6735, 0.6689, 0.5686], ["C", 0.8313, 0.0054, 0.5693], ["C", 0.6665, 0.1644, 0.5687], ["C", 0.8299, 0.492, 0.5691], ["C", 0.9985, 0.8339, 0.5682], ["C", 0.005, 0.3362, 0.5687], ["Si", 0.1661, 0.6674, 0.5282], ["Si", 0.3347, 0.0006, 0.5282], ["Si", 0.1658, 0.1658, 0.5283], ["Si", 0.3342, 0.5005, 0.5286], ["Si", 0.4995, 0.8317, 0.528], ["Si", 0.4991, 0.3341, 0.5284], ["Si", 0.6679, 0.6668, 0.5285], ["Si", 0.8329, 0.0017, 0.5288], ["Si", 0.6671, 0.166, 0.5286], ["Si", 0.8323, 0.4981, 0.5285], ["Si", 0.9992, 0.8333, 0.5282], ["Si", 0.0004, 0.3333, 0.5286], ["C", 0.1667, 0.5, 0.515], ["C", 0.3333, 0.8333, 0.515], ["C", 0.1667, 1.0, 0.515], ["C", 0.3333, 0.3333, 0.515], ["C", 0.5, 0.6667, 0.515], ["C", 0.5, 0.1667, 0.515], ["C", 0.6667, 0.5, 0.515], ["C", 0.8333, 0.8333, 0.515], ["C", 0.6667, 1.0, 0.515], ["C", 0.8333, 0.3333, 0.515], ["C", 0.0, 0.6667, 0.515], ["C", 0.0, 0.1667, 0.515], ["Si", 0.1667, 0.5, 0.4748], ["Si", 0.3333, 0.8333, 0.4748], ["Si", 0.1667, 1.0, 0.4748], ["Si", 0.3333, 0.3333, 0.4748], ["Si", 0.5, 0.6667, 0.4748], ["Si", 0.5, 0.1667, 0.4748], ["Si", 0.6667, 0.5, 0.4748], ["Si", 0.8333, 0.8333, 0.4748], ["Si", 0.6667, 1.0, 0.4748], ["Si", 0.8333, 0.3333, 0.4748], ["Si", 0.0, 0.6667, 0.4748], ["Si", 0.0, 0.1667, 0.4748], ["C", 0.1667, 0.6667, 0.4614], ["C", 0.3333, 0.0, 0.4614], ["C", 0.1667, 0.1667, 0.4614], ["C", 0.3333, 0.5, 0.4614], ["C", 0.5, 0.8333, 0.4614], ["C", 0.5, 0.3333, 0.4614], ["C", 0.6667, 0.6667, 0.4614], ["C", 0.8333, 0.0, 0.4614], ["C", 0.6667, 0.1667, 0.4614], ["C", 0.8333, 0.5, 0.4614], ["C", 0.0, 0.8333, 0.4614], ["C", 0.0, 0.3333, 0.4614], ["Si", 0.1667, 0.6667, 0.4213], ["Si", 0.3333, 0.0, 0.4213], ["Si", 0.1667, 0.1667, 0.4213], ["Si", 0.3333, 0.5, 0.4213], ["Si", 0.5, 0.8333, 0.4213], ["Si", 0.5, 0.3333, 0.4213], ["Si", 0.6667, 0.6667, 0.4213], ["Si", 0.8333, 0.0, 0.4213], ["Si", 0.6667, 0.1667, 0.4213], ["Si", 0.8333, 0.5, 0.4213], ["Si", 0.0, 0.8333, 0.4213], ["Si", 0.0, 0.3333, 0.4213], ["C", 1.0, 0.5, 0.4081], ["C", 0.1667, 0.8333, 0.4081], ["C", 0.0, 0.0, 0.4081], ["C", 0.1667, 0.3333, 0.4081], ["C", 0.3333, 0.6667, 0.4081], ["C", 0.3333, 0.1667, 0.4081], ["C", 0.5, 0.5, 0.4081], ["C", 0.6667, 0.8333, 0.4081], ["C", 0.5, 1.0, 0.4081], ["C", 0.6667, 0.3333, 0.4081], ["C", 0.8333, 0.6667, 0.4081], ["C", 0.8333, 0.1667, 0.4081], ["Si", 1.0, 0.5, 0.3679], ["Si", 0.1667, 0.8333, 0.3679], ["Si", 0.0, 0.0, 0.3679], ["Si", 0.1667, 0.3333, 0.3679], ["Si", 0.3333, 0.6667, 0.3679], ["Si", 0.3333, 0.1667, 0.3679], ["Si", 0.5, 0.5, 0.3679], ["Si", 0.6667, 0.8333, 0.3679], ["Si", 0.5, 1.0, 0.3679], ["Si", 0.6667, 0.3333, 0.3679], ["Si", 0.8333, 0.6667, 0.3679], ["Si", 0.8333, 0.1667, 0.3679], ["C", 0.1667, 0.6667, 0.3545], ["C", 0.3333, 0.0, 0.3545], ["C", 0.1667, 0.1667, 0.3545], ["C", 0.3333, 0.5, 0.3545], ["C", 0.5, 0.8333, 0.3545], ["C", 0.5, 0.3333, 0.3545], ["C", 0.6667, 0.6667, 0.3545], ["C", 0.8333, 0.0, 0.3545], ["C", 0.6667, 0.1667, 0.3545], ["C", 0.8333, 0.5, 0.3545], ["C", 0.0, 0.8333, 0.3545], ["C", 0.0, 0.3333, 0.3545], ["H", 0.1667, 0.6667, 0.3318], ["H", 0.3333, 0.0, 0.3318], ["H", 0.1667, 0.1667, 0.3318], ["H", 0.3333, 0.5, 0.3318], ["H", 0.5, 0.8333, 0.3318], ["H", 0.5, 0.3333, 0.3318], ["H", 0.6667, 0.6667, 0.3318], ["H", 0.8333, 0.0, 0.3318], ["H", 0.6667, 0.1667, 0.3318], ["H", 0.8333, 0.5, 0.3318], ["H", 0.0, 0.8333, 0.3318], ["H", 0.0, 0.3333, 0.3318], ["Si", 0.0026, 0.5016, 0.9991], ["Si", 0.1752, 0.84, 0.9994], ["Si", 0.9962, 0.9965, 0.0074], ["Si", 0.16, 0.3326, 0.0009], ["Si", 0.3345, 0.6705, 0.0078], ["Si", 0.3279, 0.1629, 0.999], ["Si", 0.5013, 0.501, 0.9989], ["Si", 0.6713, 0.8308, 0.9954], ["Si", 0.503, 0.0026, 0.9973], ["Si", 0.6606, 0.33, 0.0001], ["Si", 0.8321, 0.6581, 0.9959], ["Si", 0.8338, 0.1732, 0.9992], ["C", 0.1668, 0.6693, 0.0139], ["C", 0.3379, 0.0037, 0.0131], ["C", 0.1641, 0.1663, 0.0138], ["C", 0.3325, 0.5, 0.0128], ["C", 0.5044, 0.8352, 0.012], ["C", 0.4943, 0.3324, 0.0129], ["C", 0.6683, 0.6657, 0.0117], ["C", 0.8309, 0.0014, 0.0125], ["C", 0.6659, 0.1662, 0.0132], ["C", 0.8327, 0.4965, 0.0127], ["C", 0.0001, 0.8303, 0.0122], ["C", 0.999, 0.3352, 0.014], ["Si", 0.1661, 0.6671, 0.0541], ["Si", 0.3353, 0.0015, 0.0529], ["Si", 0.1662, 0.1665, 0.0542], ["Si", 0.3335, 0.5, 0.054], ["Si", 0.5015, 0.8342, 0.0532], ["Si", 0.4997, 0.3331, 0.0529], ["Si", 0.6673, 0.666, 0.052], ["Si", 0.8322, 0.0001, 0.0534], ["Si", 0.6665, 0.1671, 0.0529], ["Si", 0.8325, 0.4986, 0.0526], ["Si", 0.9995, 0.8321, 0.0534], ["Si", 0.9985, 0.3334, 0.0534], ["C", 0.1667, 0.5, 0.0667], ["C", 0.3333, 0.8333, 0.0667], ["C", 0.1667, 1.0, 0.0667], ["C", 0.3333, 0.3333, 0.0667], ["C", 0.5, 0.6667, 0.0667], ["C", 0.5, 0.1667, 0.0667], ["C", 0.6667, 0.5, 0.0667], ["C", 0.8333, 0.8333, 0.0667], ["C", 0.6667, 1.0, 0.0667], ["C", 0.8333, 0.3333, 0.0667], ["C", 0.0, 0.6667, 0.0667], ["C", 0.0, 0.1667, 0.0667], ["Si", 0.1667, 0.5, 0.1069], ["Si", 0.3333, 0.8333, 0.1069], ["Si", 0.1667, 1.0, 0.1069], ["Si", 0.3333, 0.3333, 0.1069], ["Si", 0.5, 0.6667, 0.1069], ["Si", 0.5, 0.1667, 0.1069], ["Si", 0.6667, 0.5, 0.1069], ["Si", 0.8333, 0.8333, 0.1069], ["Si", 0.6667, 1.0, 0.1069], ["Si", 0.8333, 0.3333, 0.1069], ["Si", 0.0, 0.6667, 0.1069], ["Si", 0.0, 0.1667, 0.1069], ["C", 0.1667, 0.6667, 0.1203], ["C", 0.3333, 0.0, 0.1203], ["C", 0.1667, 0.1667, 0.1203], ["C", 0.3333, 0.5, 0.1203], ["C", 0.5, 0.8333, 0.1203], ["C", 0.5, 0.3333, 0.1203], ["C", 0.6667, 0.6667, 0.1203], ["C", 0.8333, 0.0, 0.1203], ["C", 0.6667, 0.1667, 0.1203], ["C", 0.8333, 0.5, 0.1203], ["C", 0.0, 0.8333, 0.1203], ["C", 0.0, 0.3333, 0.1203], ["Si", 0.1667, 0.6667, 0.1603], ["Si", 0.3333, 0.0, 0.1603], ["Si", 0.1667, 0.1667, 0.1603], ["Si", 0.3333, 0.5, 0.1603], ["Si", 0.5, 0.8333, 0.1603], ["Si", 0.5, 0.3333, 0.1603], ["Si", 0.6667, 0.6667, 0.1603], ["Si", 0.8333, 0.0, 0.1603], ["Si", 0.6667, 0.1667, 0.1603], ["Si", 0.8333, 0.5, 0.1603], ["Si", 0.0, 0.8333, 0.1603], ["Si", 0.0, 0.3333, 0.1603], ["C", 1.0, 0.5, 0.1736], ["C", 0.1667, 0.8333, 0.1736], ["C", 0.0, 0.0, 0.1736], ["C", 0.1667, 0.3333, 0.1736], ["C", 0.3333, 0.6667, 0.1736], ["C", 0.3333, 0.1667, 0.1736], ["C", 0.5, 0.5, 0.1736], ["C", 0.6667, 0.8333, 0.1736], ["C", 0.5, 1.0, 0.1736], ["C", 0.6667, 0.3333, 0.1736], ["C", 0.8333, 0.6667, 0.1736], ["C", 0.8333, 0.1667, 0.1736], ["Si", 1.0, 0.5, 0.2138], ["Si", 0.1667, 0.8333, 0.2138], ["Si", 0.0, 0.0, 0.2138], ["Si", 0.1667, 0.3333, 0.2138], ["Si", 0.3333, 0.6667, 0.2138], ["Si", 0.3333, 0.1667, 0.2138], ["Si", 0.5, 0.5, 0.2138], ["Si", 0.6667, 0.8333, 0.2138], ["Si", 0.5, 1.0, 0.2138], ["Si", 0.6667, 0.3333, 0.2138], ["Si", 0.8333, 0.6667, 0.2138], ["Si", 0.8333, 0.1667, 0.2138], ["C", 0.1667, 0.6667, 0.2272], ["C", 0.3333, 0.0, 0.2272], ["C", 0.1667, 0.1667, 0.2272], ["C", 0.3333, 0.5, 0.2272], ["C", 0.5, 0.8333, 0.2272], ["C", 0.5, 0.3333, 0.2272], ["C", 0.6667, 0.6667, 0.2272], ["C", 0.8333, 0.0, 0.2272], ["C", 0.6667, 0.1667, 0.2272], ["C", 0.8333, 0.5, 0.2272], ["C", 0.0, 0.8333, 0.2272], ["C", 0.0, 0.3333, 0.2272], ["H", 0.1667, 0.6667, 0.2499], ["H", 0.3333, 0.0, 0.2499], ["H", 0.1667, 0.1667, 0.2499], ["H", 0.3333, 0.5, 0.2499], ["H", 0.5, 0.8333, 0.2499], ["H", 0.5, 0.3333, 0.2499], ["H", 0.6667, 0.6667, 0.2499], ["H", 0.8333, 0.0, 0.2499], ["H", 0.6667, 0.1667, 0.2499], ["H", 0.8333, 0.5, 0.2499], ["H", 0.0, 0.8333, 0.2499], ["H", 0.0, 0.3333, 0.2499], ["O", 0.8365, 0.7601, 0.8437], ["Y", 0.8183, 0.0205, 0.6439], ["N", 0.8181, 0.3727, 0.8488], ["N", 0.9234, 0.7976, 0.9047], ["N", 0.5256, 0.5305, 0.6199], ["O", 0.2639, 0.958, 0.7878], ["Y", 0.6834, 0.8063, 0.8228], ["Y", 0.0737, 0.3672, 0.6497], ["N", 0.8525, 0.2121, 0.6217], ["O", 0.6636, 0.4463, 0.9097], ["O", 0.6734, 0.8227, 0.6702], ["O", 0.1626, 0.0436, 0.7297], ["N", 0.3495, 0.1681, 0.6731], ["N", 0.6154, 0.6345, 0.7819], ["O", 0.3193, 0.5138, 0.6702], ["Y", 0.7039, 0.4821, 0.7767], ["O", 0.5083, 0.9677, 0.6155], ["Y", 0.017, 0.8161, 0.807], ["N", 0.2727, 0.322, 0.9154], ["Y", 0.5359, 0.3122, 0.7022], ["O", 0.4852, 0.4964, 0.9638], ["Y", 0.3472, 0.1624, 0.7605], ["O", 0.8837, 0.9304, 0.7894], ["O", 0.9754, 0.9901, 0.6168], ["O", 0.4379, 0.3121, 0.8576], ["O", 0.8179, 0.0477, 0.7278], ["Y", 0.6148, 0.2733, 0.8729], ["Y", 0.2652, 0.9331, 0.7067], ["N", 0.1259, 0.3627, 0.8464], ["O", 0.479, 0.6197, 0.9078], ["O", 0.6369, 0.3187, 0.9659], ["Y", 0.0455, 0.1487, 0.7174], ["Y", 0.7033, 0.1654, 0.7205], ["O", 0.2998, 0.1578, 0.9649], ["N", 0.9361, 0.5923, 0.7853], ["Y", 0.0284, 0.1641, 0.8119], ["Y", 0.8922, 0.6147, 0.8705], ["Y", 0.137, 0.0173, 0.6481], ["O", 0.7176, 0.2045, 0.9071], ["O", 0.922, 0.096, 0.9082], ["O", 0.0122, 0.5053, 0.6168], ["Y", 0.4687, 0.7539, 0.648], ["Y", 0.9498, 0.9591, 0.8705], ["O", 0.7174, 0.5113, 0.6755], ["Y", 0.7168, 0.6712, 0.6456], ["Y", 0.144, 0.7066, 0.6441], ["O", 0.1147, 0.029, 0.8367], ["Y", 0.3825, 0.506, 0.798], ["O", 0.5166, 0.0969, 0.8433], ["O", 0.0671, 0.7002, 0.8415], ["N", 0.4747, 0.0987, 0.7283], ["O", 0.3534, 0.863, 0.6665], ["Y", 0.3143, 0.5183, 0.9377], ["O", 0.9859, 0.542, 0.9065], ["O", 0.9996, 0.5075, 0.6719], ["Y", 0.3473, 0.5325, 0.7186], ["O", 0.3241, 0.161, 0.6163], ["Y", 0.9188, 0.251, 0.8736], ["O", 0.8564, 0.6482, 0.6166], ["O", 0.84, 0.1873, 0.9646], ["Y", 0.0238, 0.4809, 0.7582], ["Y", 0.3506, 0.1388, 0.8259], ["O", 0.5884, 0.9272, 0.7889], ["O", 0.6693, 0.8326, 0.616], ["N", 0.8276, 0.0575, 0.8431], ["O", 0.0242, 0.514, 0.965], ["Y", 0.0385, 0.7265, 0.9344], ["O", 0.2349, 0.5917, 0.7841], ["Y", 0.3652, 0.357, 0.6437], ["O", 0.6212, 0.296, 0.6157], ["O", 0.2709, 0.262, 0.7939], ["O", 0.1571, 0.3322, 0.9668], ["O", 0.4624, 0.7468, 0.738], ["O", 0.9292, 0.2961, 0.7904], ["Y", 0.7997, 0.4004, 0.6431], ["O", 0.1226, 0.3749, 0.7272], ["Y", 0.4802, 0.0986, 0.6457], ["Y", 0.4691, 0.3184, 0.936], ["O", 0.6724, 0.2133, 0.6751], ["O", 0.1863, 0.3317, 0.6161], ["O", 0.4307, 0.3873, 0.7308], ["O", 0.5532, 0.2557, 0.7907], ["O", 0.0561, 0.8154, 0.6743], ["Y", 0.3513, 0.4496, 0.8695], ["O", 0.7955, 0.4066, 0.7308], ["O", 0.1931, 0.847, 0.966], ["O", 0.4703, 0.6184, 0.8366], ["N", 0.6873, 0.8407, 0.9601], ["Y", 0.038, 0.501, 0.8231], ["O", 0.1699, 0.8688, 0.6156], ["N", 0.8397, 0.643, 0.9608], ["O", 0.5181, 0.0018, 0.9635], ["Y", 0.9353, 0.6103, 0.7037], ["Y", 0.6928, 0.8488, 0.7579], ["Y", 0.6918, 0.0228, 0.9351], ["O", 0.0288, 0.1517, 0.6691], ["Y", 0.8235, 0.3928, 0.9364], ["O", 0.3036, 0.6608, 0.6162], ["Y", 0.3623, 0.8234, 0.7709], ["Y", 0.6949, 0.1565, 0.8138], ["O", 0.1384, 0.705, 0.7273], ["Y", 0.7073, 0.6853, 0.929], ["Y", 0.0962, 0.1508, 0.9378]]}, "definitions": "The barrier for holes is the channel's valence edge less the insulator's, and that for electrons is the insulator's conduction edge less the channel's. By our own rule, the glass's valence edge passes over one filled level for every 20 anions, which in oxides usually puts it 0.2 to 0.7 eV under the highest, and with nitrogen can put it further. Its conduction edge passes over up to as many empty levels that are spread over fewer than ten atoms.", "run_times": ["r²SCAN and HSE06 on the channel's crystal (8 atoms): 8 s on 16 vCPUs (Intel Xeon).", "melt, quench and vibrations of the glass with PET-MAD, 6 runs (97 atoms): 2,168 to 2,797 s each on 4 vCPUs (AMD EPYC).", "r²SCAN relaxation of the glass in the DFT code, 6 runs (97 atoms): 116 to 589 s each on 16 vCPUs (AMD EPYC, Intel Xeon).", "levels of the glass in the DFT code, once with HSE06 and twice with dielectric-dependent PBE0, 6 runs (97 atoms): 223 to 347 s each on 16 vCPUs (AMD EPYC).", "melt and quench of the insulator on the channel with PET-MAD, 10 runs (271 atoms): 733 to 3,732 s each on 16 vCPUs (AMD EPYC, Intel Xeon).", "r²SCAN relaxation of the stack in the DFT code, 10 runs (367 atoms): 246 to 896 s each on 16 vCPUs (Intel Xeon)."]}